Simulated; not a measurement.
{"film": "amorphous In–Ga–Zn oxide (In:Ga:Zn = 4:2:3)", "defect": "one F in place of an O", "series": "F atoms in place of O in amorphous In–Ga–Zn oxide (In:Ga:Zn = 4:2:3), from site to site", "method": "Plane-wave PAW DFT in our DFT code, at the one k-point (¼, ¼, ¼) and at the film's own fixed lattice. r²SCAN found the structures, with the middle of a smooth cutoff at 330 eV in the searches and then at 540 eV. HSE06, DD-PBE0 and HISS are single points at those structures, at 510 eV. DD-PBE0 has 1/ε∞ = 0.267 of exact exchange, by the film's calculated ε∞, and HISS is a double range-separated hybrid. An even number of electrons was relaxed without spin, and then tested for a lower magnetic state in r²SCAN, but not in the hybrids. \"HSE06, relaxed\" is no single point, but has each structure converged again in HSE06. At each charge DFT relaxed starting structures about the site. Where a first round of those gave a form of the wanted sort, with an even number of electrons, a learned potential proposed more. The lowest form of that sort was taken, which needn't be the lowest in the cell. Where hops were searched, it then settled, step by step, into any lower minimum that it reaches with its charge kept, either over less than 0.2 eV or, if that minimum is no hop away, by a way no higher than its lowest hop. The film wasn't annealed about it. At +1 it's the ion F⁻ at the chosen O's site, or within 2.5 Å of it. At −1, r²SCAN searched for a form that traps two further electrons on metals, of which one lies within 4.2 Å of that site or of the ion. Where there is none, or the level (+1/−1) lies over the conduction edge, it's a shallow donor as far as this search shows, and any such trap is at most metastable. Its starts had the ion at or beside its site, so that form and level are for an ion that has had no time to diffuse away. Parting into a neutral vacancy and a distant ion is often lower, and is estimated apart, where both were calculated. That adds the vacancy's formation energy to that of the added ion that is its cell's lowest in r²SCAN, with no interaction or barrier. Charge 0 wasn't searched, since all three traps of one electron that we tested gave it to the band in a larger cell. A formation energy has the Fermi level at the same method's conduction edge, counts F from ½F₂ and O from ½O₂ at rest, and has Kumagai and Oba's correction for a charge's images. A level (q/q′) is the Fermi level at which those charges' lowest forms tie. Unless they say otherwise, levels are counted from the same method's conduction edge in the perfect cell, with its atoms at rest, so a positive one is in the band. The valence edge is that cell's highest filled level, and a level under it means that the holes would rather be in the band. Two charges' forms may lie at different places, and what is calculated from both then includes the energy of that move. The edges are from a 2×2×2 mesh through Γ. Electrons that spread over more than a quarter of the atoms are the band's, and give no value. Atoms' charges and spins, lengths and harmonic wavenumbers are r²SCAN's, the last with all but the defect's own atoms held. A free energy adds the ideal gases, those atoms' modes and an O₂'s spin states, less the chosen O's three modes for each O of the film that those atoms include or replace, and no other change in the film's vibrations or edges. To see whether the glass itself had relaxed, each of r²SCAN's forms was undone and relaxed, which can miss a gain. A form one hop away wasn't, and may include one. It's the end of a hop that was recorded, and others may end lower. In, Ga and Zn count as bonded to O, F or N within 2.65, 2.35 and 2.5 Å, and to Cl within 0.35 more. Two anions are bonded within 2.1 Å, or 2.3 with Cl. A metal's count of O leaves out an added O₂. Its bond to O is broken or made if it passes that length by 0.15 Å on both sides. Coordinates are in Å from the middle of the defect's anions, or from the O that has most of a lone hole, as are a form's distances to the chosen site and to other forms. The film's change leaves out any atom that is added or taken out, with its bonds.", "film's_making": "The film is modelled by 6 cubic, periodic and stoichiometric cells of 168 atoms, with no surface and no hydrogen of their own. A learned potential cooled each from a melt, at 10 K/ps from 1,900 to 700 K, at no pressure. 2 more of this film's cells were dropped for beginning to crystallise. r²SCAN relaxed the cells to zero pressure, though a cube keeps a shear stress of about 1 GPa, and aged them: it put a vacancy (neutral, and +2) or a proton at each O, or a hydride beside each metal atom, relaxed, undid that and relaxed again, and kept any form that was over 0.04 eV lower with no O–O or metal–metal bond. A wider search can still find lower ones. A sputtered or ALD film isn't made so, and its structure may differ.", "known_errors": "At 30 sites of ten such defects in three compositions, r²SCAN's search was repeated with up to twice the starts and other random shakes. Of their 55 forms, 51 kept their energy within 0.05 eV. The other four differed by 0.3 to 0.5 eV (20 to 35% of r²SCAN's mean gap), two each way, so a search can miss a lower form. The two that fell were among the five traps beside F or Cl, so the level (+1/−1) may well be too high, there by 0.15 eV. In cells four times as large, relaxed again in r²SCAN at the lower cutoff and with no new search, 55 formation energies moved by 0.13 eV, and 39 levels by 0.12 (root mean squares; both about 9% of that gap). Those of charged added O, of two holes and of two trapped electrons moved by up to 0.5. At the same structures, 16 r²SCAN levels differed in VASP by 0.04 eV, and 47 formation energies by 0.08 (root mean squares; 3 and 6% of that gap). From each method's conduction edge, 27 two-electron levels of added O, and of N, F or Cl in an O's place, lay on average 0.60 eV higher in r²SCAN than in the RPA with G₀W₀'s edge, and 0.42 higher in HSE06 (20 and 14% of G₀W₀'s gap). DD-PBE0's and HISS's differed from the RPA's by 2 and 4% of it (root mean squares).", "lab_check": "No energy or level of this defect in an amorphous film was compared with a measurement, so those and their trends with composition are unchecked. In crystals, the enthalpies of making ZnF₂ and GaF₃ from their metals' oxides and F₂, with O₂ given off, were compared with measured ones, at 298 K and with r²SCAN's harmonic modes. HSE06's were 2.5% off (0.05 eV for each F; a root mean square), within our bar of 0.2 eV, r²SCAN's and DD-PBE0's 3%, and HISS's 6%. In crystalline In₂O₃ and ZnO, r²SCAN's search found no form that traps further electrons. That agrees with measured films of In₂O₃ and (Mg,Zn)O, in which F is a shallow donor, though most of their F gives no carrier. HSE06's gap of amorphous InGaZnO₄ is 21% under measured ones, and DD-PBE0's and HISS's are 8 to 9% over.", "cell": {"atoms": "In32 Ga16 Zn24 O96", "side_Å": 12.83, "film's_density_g/cm³": 6.04}, "site": "cell 1, site 121 (In2Ga2), an O that was chosen at random, apart from its cell's others", "that_O_in_the_perfect_film": {"its_metals_(and_how_many_O_each_has)": "Ga at 1.89 Å (4 O), Ga at 1.92 Å (5 O), In at 2.29 Å (5 O), In at 2.30 Å (6 O)", "Bader_charge_e": -1.32, "electron's_potential_energy_over_the_mean_at_O_eV": -0.45, "atoms_within_3.5_Å_of_it_xyz": "O 0.00 0.00 0.00; Ga -1.42 0.85 -0.91; Ga 1.60 1.05 0.07; In 0.07 -1.48 1.75; In 0.10 -1.63 -1.62; O 1.80 -0.23 1.77; O -0.73 0.21 -2.49; O -1.67 -0.47 2.34; O 1.25 2.25 -1.43; O -0.09 -2.97 0.27; O -1.61 2.62 -0.44; O -3.07 0.03 -0.62; O 2.07 -2.25 -1.10; O 3.23 0.43 -0.68; O 1.89 2.40 1.36"}, "cell's_gap_eV": {"r²SCAN": 1.17, "HSE06": 2.24, "DD-PBE0": 3.1, "HISS": 3.19, "HSE06, relaxed": 2.29}, "calculated_static_permittivity_in_the_correction": 13.1, "charges": [{"charge": "+1", "starting_structures": "26", "it_is": "a fluoride ion", "its_anions": [{"atom": "F", "its_metals_(and_how_many_O_each_has)": "Ga at 1.91 Å (3 O), Ga at 2.05 Å (4 O)", "Bader_charge_e": -0.81}], "from_the_chosen_site_Å": 0.91, "film's_change": {"furthest_move": "Zn by 0.77 Å", "move_over_0.5_Å": "1 Zn and 3 O", "bonds_broken": "2 Zn–O", "bonds_made": "1 In–O and 1 Zn–O"}, "atoms_within_3.5_Å_xyz": "F 0.00 0.00 0.00; Ga -1.30 0.24 -1.38; Ga 1.99 0.42 -0.32; O 2.01 -0.97 1.04; O -0.25 -0.65 -2.57; In 0.28 -2.17 1.53; O -1.47 2.01 -1.03; O -1.56 -1.24 1.84; Zn -0.64 2.49 0.94; O 1.56 1.47 -1.83; O 2.22 1.73 0.97; O -0.16 1.54 2.57; O -2.85 -0.72 -1.16; In 0.28 -2.61 -2.06; In 1.81 0.62 2.78", "its_own_atoms'_wavenumbers_cm⁻¹": [454, 283, 175], "formation_energy_eV": {"r²SCAN": -1.02, "HSE06": -0.84, "DD-PBE0": -0.49, "HISS": -0.52, "HSE06, relaxed": -0.81}, "of_which_the_images'_correction_in_r²SCAN_eV": 0.11, "to_add_for_a_free_energy_eV": {"against": "1 bar of F₂ and 0.2 bar of O₂", "100 °C": -0.07}}, {"charge": "−1", "starting_structures": "48, of which 38 shared their charge with a band, or had no bond to hold it", "it_is": "a fluoride ion, with two electrons trapped near it", "its_anions": [{"atom": "F", "its_metals_(and_how_many_O_each_has)": "Ga at 1.94 Å (3 O), Ga at 1.98 Å (4 O), Zn at 2.46 Å (4 O)", "Bader_charge_e": -0.81}], "trapped_electrons": {"of_the_highest_filled_level": "In with 4 O has 26% (and gains 0.86 e), Ga with 3 O has 6% (and gains 0.11 e)", "closest_of_those_metals": "In–Ga at 3.00 Å, against 2.99 in the perfect film"}, "from_the_chosen_site_Å": 1.07, "film's_change": {"furthest_move": "O by 1.25 Å", "move_over_0.5_Å": "3 O and 2 Zn", "bonds_broken": "1 In–O and 2 Zn–O", "bonds_made": "2 In–O and 2 Zn–O"}, "atoms_within_3.5_Å_xyz": "F 0.00 0.00 0.00; Ga -1.29 -0.02 -1.45; Ga 1.94 0.16 -0.35; Zn -0.65 2.20 0.88; O 1.93 -1.22 1.05; O -1.57 1.75 -0.90; O 2.10 1.46 0.98; O -1.56 -1.50 1.75; O 1.73 1.28 -1.88; O -0.23 1.29 2.57; In 0.25 -2.48 1.49; In 0.22 -2.57 -1.93; O -2.91 -0.92 -1.15; In 1.72 0.34 2.78; O -0.86 0.46 -3.15", "its_own_atoms'_wavenumbers_cm⁻¹": [428, 283, 203], "trapped_electrons'_Kohn–Sham_level_from_the_conduction_edge_eV": {"r²SCAN": 0.07, "HSE06": -0.38, "DD-PBE0": -1.12, "HISS": -0.79, "HSE06, relaxed": -0.51}, "formation_energy_eV": {"r²SCAN": 1.41, "HSE06": 1.29, "DD-PBE0": 0.95, "HISS": 1.14, "HSE06, relaxed": 1.25}, "of_which_the_images'_correction_in_r²SCAN_eV": 0.08, "to_add_for_a_free_energy_eV": {"against": "1 bar of F₂ and 0.2 bar of O₂", "100 °C": -0.06}}], "between_the_charges'_forms_in_r²SCAN_Å": {"+1 and −1": 0.2}, "levels_from_the_conduction_edge_eV": {"(+1/−1)": {"r²SCAN": 1.22, "HSE06": 1.06, "DD-PBE0": 0.72, "HISS": 0.83, "HSE06, relaxed": 1.03}}, "stablest_of_these_charges_at_the_conduction_edge,_before_any_hop": {"r²SCAN": "+1", "HSE06": "+1", "DD-PBE0": "+1", "HISS": "+1", "HSE06, relaxed": "+1"}, "those_methods_agree_on_it": true, "formation_energy_of_this_site's_bare_vacancy,_before_any_settling_elsewhere,_by_charge_eV": {"+2": {"r²SCAN": 2.95, "HSE06": 3.06, "DD-PBE0": 3.81, "HISS": 4.0, "HSE06, relaxed": 3.11}, "0": {"r²SCAN": 4.1, "HSE06": 3.98, "DD-PBE0": 4.05, "HISS": 4.59, "HSE06, relaxed": 3.97}}, "energy_of_filling_it_from_½F₂,_with_electrons_at_the_conduction_edge_eV": {"from charge 0 to +1": {"r²SCAN": -5.12, "HSE06": -4.82, "DD-PBE0": -4.54, "HISS": -5.12, "HSE06, relaxed": -4.78}, "from charge +2 to +1": {"r²SCAN": -3.97, "HSE06": -3.89, "DD-PBE0": -4.29, "HISS": -4.52, "HSE06, relaxed": -3.92}}, "if_it_parts_into_that_vacancy_and_a_distant_ion": {"added_ions_compared_in_this_cell": 2, "formation_energy_of_the_lowest_at_−1_eV": {"r²SCAN": -3.01, "HSE06": -2.96, "DD-PBE0": -3.36, "HISS": -3.59, "HSE06, relaxed": -2.99}, "its_sum_with_the_neutral_vacancy's_eV": {"r²SCAN": 1.09, "HSE06": 1.02, "DD-PBE0": 0.7, "HISS": 1.0, "HSE06, relaxed": 0.97}, "that_sum_over_the_searched_form_at_−1_eV": {"r²SCAN": -0.33, "HSE06": -0.27, "DD-PBE0": -0.25, "HISS": -0.14, "HSE06, relaxed": -0.27}, "level_(+1/−1)_with_that_sum,_from_the_conduction_edge_eV": {"r²SCAN": 1.05, "HSE06": 0.93, "DD-PBE0": 0.59, "HISS": 0.76, "HSE06, relaxed": 0.89}, "note": "The bare vacancy is shallow in r²SCAN, so the band may take its electrons."}, "notes": ["At charge −1, in r²SCAN, the highest filled level lies over the conduction edge or within 0.3 eV of it, so in a larger cell the band may take its electrons.", "In r²SCAN, HSE06, DD-PBE0, HISS and relaxed HSE06 it's a shallow donor here, unless the ion can leave its site behind, and this form at −1 is at most metastable."], "note_on_the_runs": "A run of rough relaxations has up to four, with the time of all and the steps of the longest.", "run_times": ["rough r²SCAN relaxations of a search, in our DFT code, 36 runs (168 atoms): 120 to 4,124 s each on 4 vCPUs (AMD EPYC, Intel Xeon).", "relaxations with a learned potential, and not DFT (168 atoms): 7 s on one shared H100.", "r²SCAN relaxation and single point, in our DFT code, 4 runs (168 atoms): 232 to 560 s each on 8 vCPUs (AMD EPYC, Intel Xeon).", "single points in HSE06, DD-PBE0, HISS, with the search for lower states, in our DFT code, 2 runs (168 atoms): 50 to 54 s each on one H100.", "HSE06 relaxation and single point, in our DFT code, 2 runs (168 atoms): 25 to 31 s each on one H100.", "r²SCAN force constants by finite differences, in our DFT code, 3 runs (168 atoms): 254 to 525 s each on 8 vCPUs (AMD EPYC, Intel Xeon).", "the molecule F₂ in each method, with its modes, in our DFT code (2 atoms): 270 s on 8 vCPUs (AMD EPYC).", "the molecule O₂ in each method, in our DFT code (2 atoms): 291 s on 8 vCPUs (AMD EPYC).", "rough r²SCAN relaxations of a search, in our DFT code (168 atoms): 52 s on 8 vCPUs (AMD EPYC).", "r²SCAN relaxation and single point, in our DFT code (168 atoms): 16 s on one H200.", "single points in HSE06, DD-PBE0, HISS, with the search for lower states, in our DFT code (168 atoms): 43 s on one H200.", "HSE06 relaxation and single point, in our DFT code (168 atoms): 34 s on one H200.", "single points in r²SCAN, HSE06, DD-PBE0, HISS, with the search for lower states, in our DFT code (168 atoms): 123 s on one H200.", "single points in HSE06, with the search for lower states, in our DFT code (168 atoms): 40 s on one H200."]}